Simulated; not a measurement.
{"formula": "CuO", "space_group": "P2/m", "property": "relaxed structure and ground state", "method": {"name": "r²SCANh", "program": "dft", "in_general": "The crystal is relaxed with density functional theory in a plane-wave PAW code, using r²SCANh, a hybrid of r²SCAN with a tenth of exact exchange, with spin. DFT starts from a learned potential's guess (PET-MAD or PET-OMat) where that lies near the starting structure, and from the starting structure too where the guess goes far. A few collinear magnetic orders are tried wherever a moment survives, and the relaxation keeps the starting symmetry unless such an order lowers it. All this is at 0 K, for perfectly ordered crystals, without zero-point energy, spin–orbit coupling, a Hubbard U or long-range dispersion forces. Here r²SCAN relaxes each crystal first and searches its magnetic orders. r²SCANh then relaxes it again on a coarser k-mesh, and its energy is corrected to the usual mesh by the change that r²SCAN shows between the two. That leaves an error of about 2 meV per atom in an insulator, and up to 20 in a metal. Where both functionals give a crystal no moments and a gap of over 0.15 eV, and r²SCAN shows that the coarser mesh displaces its structure, that is corrected in the same way."}, "notes": ["The crystal began in space group C2/c with 4 atoms in the primitive cell, and lost some of that symmetry."], "values": {"volume_Å3_per_atom": 10.63, "density_g_per_cm3": 6.21, "formation_energy_eV_per_atom": -0.819, "band_gap_eV": 1.8, "least_direct_gap_eV": 2.02, "magnetic_order": "antiferromagnetic", "net_spin_moment_μB_per_formula_unit": 0.0, "largest_atomic_spin_moment_μB": 0.67}, "structure": {"cell": {"a": 2.884, "b": 2.878, "c": 5.139, "beta": 94.24}, "sites": [["Cu", "1a", 0, 0, 0], ["Cu", "1h", 0.5, 0.5, 0.5], ["O", "2m", 0.4669, 0, 0.7495]], "relaxed_in": "r²SCANh", "starting_structure": "a measured one from the Crystallography Open Database", "before_relaxation": {"space_group": "C2/c", "cell": {"a": 4.684, "b": 3.423, "c": 5.129, "beta": 99.54}, "sites": [["Cu", "4c", 0.25, 0.25, 0], ["O", "4e", 0, 0.0816, 0.25]]}}, "measured": ["The calculation began from the structure of COD 7212242 (Volanti et al., CrystEngComm, 2010, doi:10.1039/b922978g)."], "notes_on_the_results": {"notes": ["Relaxed CuO: space group P2/m, 4 atoms in the primitive cell, 10.63 Å³ per atom, 6.21 g/cm³", "Neighbours: Cu1 has 4 O at 1.93 Å and 4 Cu at 2.88 Å [CuO₄ square, angles 83 to 97°]. Cu2 has 4 O at 1.93 Å and 4 Cu at 2.88 Å [CuO₄ square, angles 84 to 96°]. O has 4 Cu at 1.93 Å.", "Formation energy: −0.819 eV per atom, from fcc Cu (space group Fm-3m) and O₂ molecules.", "Magnetism: antiferromagnetic, with no net moment. Spins are opposed in half of the Cu1–Cu1 pairs at 2.88 Å and in half of the Cu2–Cu2 pairs at 2.88 Å. The spins form alternating (1 0 −1) layers, 2.6 Å apart. The moments within atomic spheres, whose radii are about 0.4 of each atom's shortest bond and so grow with it, are Cu1 ±0.66, Cu2 ±0.67, O ±0.15 μB. r²SCAN searched the magnetic orders from 11 collinear starts, and its best with opposed spins was then relaxed in r²SCANh, as were parallel spins. In r²SCANh it lies 24 meV per Cu below them, give or take 8 on these k-meshes. So that difference isn't given as the energy between orders. In r²SCAN itself, the best order with opposed spins lies 39 meV per Cu below parallel spins.", "r²SCAN had relaxed the crystal to 10.76 Å³ per atom.", "The first relaxation, in r²SCAN, removed the written distortion, so r²SCANh was also started from the starting structure. That start ended 5 meV per atom lower. The second one's result is given.", "Band gap (r²SCANh): 1.80 eV, indirect. The least direct gap is 2.02 eV. That is in the zone of the magnetic cell, which is twice as large as the crystal's primitive cell and folds its bands. On this structure r²SCAN's gap is 0.28 eV, and its least direct gap is 0.52 eV."]}, "run_times": {"this_calculation": ["r²SCAN single point, 33 runs: from 4 s (4 atoms, 392 k-points, light settings) to 25 s (8 atoms, 512 k-points, spin-polarised) on 4 vCPUs, summing to 4.7 min.", "r²SCAN single point, 10 runs (spin-polarised): from 4 s (16 atoms, 5×5×5 k-mesh, light settings) to 19 s (4 atoms, 5,488 k-points) on 16 vCPUs, summing to 87 s.", "r²SCAN relaxation, 6 runs (spin-polarised): from 4 s (8 atoms, 200 k-points, 2 steps) to 18 s (4 atoms, 4,608 k-points, 4 steps) on 16 vCPUs (AMD EPYC), summing to 60 s.", "r²SCAN relaxation, 3 runs (4 atoms): from 14 s (384 k-points, spin-polarised, 2 steps) to 41 s (864 k-points, 8 steps) on 4 vCPUs (Intel Xeon), summing to 80 s.", "r²SCANh single point, 5 runs (spin-polarised): from 8 s (8 atoms, 84 k-points) to 15 s (8 atoms, 120 k-points) on 16 vCPUs (AMD EPYC), summing to 59 s.", "PBEsol+U single point, 8 runs (spin-polarised): from 4 s (8 atoms, 32 k-points) to 5 s (4 atoms, 64 k-points) on 4 vCPUs (AMD EPYC), summing to 37 s.", "PBEsol+U search for the lowest filling of the orbitals, 4 runs (spin-polarised, light settings): from 4 s (8 atoms, 32 k-points) to 18 s (4 atoms, 64 k-points) on 4 vCPUs (AMD EPYC), summing to 45 s.", "r²SCANh single point, 4 runs (spin-polarised): from 27 s (4 atoms, 240 k-points) to 79 s (8 atoms, 120 k-points) on 16 vCPUs (AMD EPYC), summing to 3.5 min.", "r²SCANh relaxation, 6 runs (spin-polarised): from 10 s (4 atoms, 216 k-points, 2 steps) to 1.8 min (8 atoms, 120 k-points, 18 steps) on 16 vCPUs (AMD EPYC), summing to 3.7 min.", "r²SCAN single point with band energies, 2 runs (8 atoms, 462 k-points, spin-polarised): 6 s (bands at 52 k-points) and 12 s (bands at 755 k-points) on 16 vCPUs (AMD EPYC).", "r²SCANh single point with band energies (8 atoms, 84 k-points, bands at 6 k-points, spin-polarised): 14 s on 16 vCPUs (AMD EPYC).", "Together these used 3.5 vCPU-hours."]}}